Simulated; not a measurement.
{"material": "amorphous Zn₇₄W₂₀In₆ oxide", "nominal_atomic_percent": {"In": 2.47, "O": 58.85, "W": 8.23, "Zn": 30.45}, "how_its_cells_were_made": "The learned potential PET-MAD-S 1.6 cooled 6 melts of about 98 atoms (starting temperature 2300 to 4400 K) at 51 to 96 K/ps, with its pressure corrected to DFT's, to 45% of their starting temperature, and then to 300 K in a few ps. VASP, in r²SCAN+rVV10 without spin, then relaxed each glass's atoms and volume at 0 K. Springs kept the hot anions from pairing. So fast a quench leaves more disorder than a real glass has, and the composition may really crystallise or unmix.", "cell": "Number 6 of 6. One cell's values scatter about the glass's.", "atoms_in_the_cell": {"In": 2, "O": 61, "W": 9, "Zn": 31}, "structure": {"method": "A learned potential's quench, last relaxed in r²SCAN+rVV10 by our DFT code.", "cubic_cell_side_angstrom": 11.058, "positions_angstrom": {"In": [[5.44, 5.24, 6.57], [10.57, 0.66, 9.23]], "O": [[6.72, 9.66, 10.69], [9.87, 7.84, 10.95], [1.44, 3.65, 1.2], [3.66, 5.29, 2.26], [6.01, 1.28, 2.04], [0.48, 7.26, 5.12], [3.98, 2.73, 10.67], [8.78, 2.2, 5.83], [7.1, 4.01, 7.08], [9.23, 0.99, 3.06], [11.01, 10.1, 10.69], [6.71, 10.02, 3.1], [3.44, 0.01, 7.08], [5.53, 1.06, 5.48], [4.85, 2.29, 7.77], [7.78, 7.77, 8.84], [4.09, 6.23, 5.26], [1.69, 5.05, 4.49], [9.28, 2.66, 8.85], [9.29, 8.47, 6.55], [1.72, 1.16, 9.47], [8.8, 10.37, 1.37], [8.79, 6.1, 2.13], [10.92, 0.45, 7.22], [8.7, 6.07, 5.18], [8.84, 10.6, 9.17], [2.43, 2.6, 6.78], [2.12, 6.06, 7.1], [5.1, 0.29, 9.3], [8.41, 3.17, 1.14], [6.63, 6.97, 6.53], [0.88, 6.41, 1.69], [0.56, 6.79, 9.48], [1.97, 8.37, 0.42], [0.81, 2.06, 4.29], [9.58, 8.68, 3.24], [10.1, 4.32, 3.65], [2.62, 7.44, 3.45], [5.13, 3.74, 5.07], [10.86, 4.27, 6.62], [4.63, 4.88, 8.47], [7.61, 3.53, 3.75], [5.54, 9.58, 7.35], [10.15, 4.72, 10.66], [4.04, 10.74, 0.71], [1.03, 0.37, 1.97], [3.3, 0.58, 3.78], [0.79, 10.25, 4.56], [1.6, 9.17, 8.79], [8.74, 10.47, 5.0], [1.61, 4.07, 9.36], [7.13, 0.7, 7.47], [7.01, 2.3, 10.17], [6.49, 5.9, 3.53], [10.31, 1.9, 10.95], [2.93, 5.91, 11.04], [2.72, 8.47, 6.02], [7.69, 4.82, 9.97], [4.21, 8.15, 9.24], [9.32, 5.88, 7.9], [4.3, 7.91, 1.36]], "W": [[8.52, 10.2, 3.24], [5.31, 0.36, 7.46], [1.52, 0.52, 3.66], [8.15, 5.3, 3.59], [8.83, 3.46, 10.48], [2.87, 6.93, 1.76], [0.72, 8.51, 10.17], [8.28, 7.16, 7.18], [2.32, 6.83, 5.49]], "Zn": [[1.33, 3.56, 5.65], [7.25, 0.47, 9.56], [6.88, 2.65, 5.58], [0.79, 4.59, 2.75], [9.85, 2.49, 4.3], [10.66, 5.55, 5.17], [9.01, 0.45, 6.7], [0.62, 5.2, 8.13], [6.1, 8.78, 9.07], [5.57, 2.09, 0.38], [4.04, 2.39, 5.84], [9.07, 3.65, 7.16], [0.97, 5.31, 10.93], [10.3, 0.54, 1.21], [3.28, 4.05, 0.74], [3.24, 3.31, 8.58], [3.36, 0.77, 10.35], [1.08, 2.64, 10.64], [5.91, 10.41, 1.18], [6.21, 3.46, 8.75], [8.67, 9.37, 10.67], [10.22, 7.37, 1.83], [7.68, 2.08, 2.46], [10.56, 8.91, 5.13], [1.72, 0.86, 7.39], [9.03, 6.34, 9.99], [3.39, 9.15, 7.68], [5.26, 0.47, 3.69], [3.77, 6.28, 9.37], [3.91, 9.1, 10.88], [4.72, 5.1, 3.78]]}}, "density": {"method": "The volume that VASP's r²SCAN+rVV10 gave after the learned potential's quench.", "known_error": "It was 4% from the measured density (root mean square) in 45 oxide glasses and dense films.", "g_per_cm3": 6.0}, "thermal_conductivity": {"method": "Calculated by the harmonic theory of Allen and Feldman, in r²SCAN+rVV10 without spin, by our plane-wave PAW DFT code. That relaxed the cell's atoms again at its volume, to 0.003 eV/Å, and found its force constants by perturbation theory, at 500 eV and Γ. They were interpolated to 4×4×4 wavevectors, with the long-ranged forces of the Born charges. A mode's diffusivity sums its couplings to the others by the heat flux, and we gave that sum's delta function a Gaussian's standard deviation of 0.89 meV, which is four spacings of the lower half of the modes. The modes have Bose–Einstein statistics, and the structure is frozen at every temperature. Anharmonicity, the long free paths of sound waves, any electrons' heat and a film's interfaces are left out.", "known_error": "It usually reads low, and it failed its check on films. For about 55 bulk oxide glasses at room temperature, it gave a median 0.8 of the measured value, and 0.65 to 1.1 for eight in ten. About a quarter of those were measured as diffusivities, which we multiplied by our own heat capacities. For 19 oxide and nitride films the median was 0.8 too, but that range was 0.5 to 1.6, and it predicted the changes between one laboratory's films no better than assuming none. In–Zn and In–Ga–Zn oxides read 0.45 to 0.75, and no oxide of Hf or Zr could be checked. Other temperatures are nearly unchecked, and the cold values can be much lower still, as Si₃N₄'s was at 100 K.", "cautions": ["Some of these results are doubtful; see the notes after them."], "at_300_k_w_per_m_k": 0.62, "along_x_y_and_z_at_300_k_w_per_m_k": [0.69, 0.557, 0.614], "by_temperature_w_per_m_k": {"100 K": 0.385, "150 K": 0.483, "200 K": 0.547, "250 K": 0.59, "300 K": 0.62, "400 K": 0.658, "500 K": 0.679, "600 K": 0.691}, "notes_on_the_results": {"cautions": ["In this cell, some interpolated modes away from Γ are imaginary, and are left out."]}}, "dielectric_response": {"method": "Perturbation theory in r²SCAN+rVV10 by our DFT code, on a shifted 2×2×2 mesh, with the ions' part from the harmonic modes at Γ. One soft mode can dominate that part in a cell.", "known_error": "These weren't themselves checked against measurements. In 356 oxide cells both constants were a median 2% above those of a method in VASP, whose static constant erred by about 25% against measured oxides. That one was 1.6 to 1.8 times too high for five of nine films with much La or Zr, and only 0.4 to 0.6 of the four highest measured constants, those of Nb₂O₅, SrTa₂O₆, LaLuO₃ and a bismuth borate.", "electronic_dielectric_constant": 3.99, "static_dielectric_constant": 14.2, "mean_born_charges_e": {"In": 3.24, "O": -2.03, "W": 5.47, "Zn": 2.19}}, "run_times": ["r²SCAN+rVV10 relaxation, perturbation theory with a field and Allen–Feldman sums in our DFT code (103 atoms): 623 s on 16 vCPUs (AMD EPYC)."]}